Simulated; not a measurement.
{"formula": "Rb3Sc(BO3)2", "space_group": "P-3m1", "property": "band gap", "method": {"name": "HSE06, without phonons or spin–orbit coupling, but for the values that name the coupling", "program": "dft", "known_error": "In our tests on crystals other than halides to which it gave 4 to 6 eV, HSE06 missed 14 measured band gaps by 0.4 eV on average, nearly always too narrow, and 28 edges of absorption by as much, either way."}, "values": {"band_gap_eV": 4.27, "gap_type": "direct", "valence_top_at": "Γ", "conduction_bottom_at": "Γ", "least_direct_gap_eV": 4.27, "band_gap_with_spin_orbit_eV": 4.27}, "structure": {"cell": {"a": 5.445, "c": 6.961}, "sites": [["Rb", "1a", 0, 0, 0], ["Rb", "2d", "1/3", "2/3", 0.2371], ["Sc", "1b", 0, 0, 0.5], ["B", "2d", "1/3", "2/3", 0.6751], ["O", "6i", 0.1861, 0.8139, 0.6773]], "relaxed_in": "r²SCAN", "starting_structure": "a calculated one from the Alexandria database"}, "ground_state": {"method": "r²SCAN", "program": "dft", "energy_above_hull_meV_per_atom": 12, "band_gap_eV": 3.18, "magnetic_order": "none"}, "notes_on_the_results": {"notes": ["Spin–orbit coupling doesn't change the gap in r²SCAN on this structure, and so is taken not to change HSE06's."]}, "run_times": {"this_property": ["HSE06 single point with band energies (12 atoms, 36 k-points, bands at 1 k-point): 14 s on 16 vCPUs (Intel Xeon).", "r²SCAN+SOC single point with band energies (12 atoms, 72 k-points, with a search for the band edges over many further k-points): 9 s on 16 vCPUs (Intel Xeon).", "Together these used 6.1 vCPU-minutes.", "Of these, the runs added for a study of the band edges with spin–orbit coupling (methods run: r²SCAN+SOC) used 2.4 vCPU-minutes.", "A calculation may also rest on runs that weren't added for it."]}}